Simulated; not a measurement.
{"step": "BH3* → BH2* + H*", "face": "Mo(111)", "about": "Part of a network of reactions for the thermal atomic layer deposition of Mo on itself. The slab was cut from the crystal at rev-vdW-DF2's lattice (a = 3.149 Å), and is 9.7 Å thick, with its lowest 50% of atoms held. In rev-vdW-DF2 its surface energy is 8% above that of the lowest face that was tried, (110). In rev-vdW-DF2's tests of this slab with Cl, CO and an adatom, a finer k-mesh than the energies' moved an energy of adsorption by up to 0.03 eV (1.5%), a wider cell (where the site was the same) by 0.010 eV (0.6%), and more held layers by 0.06 eV (3.7%), where the percentages are of those energies' mean size.", "method": "Plane-wave PAW DFT in our DFT code. rev-vdW-DF2 made the structures and vibrations, from starts that learned potentials proposed, and r²SCAN+rVV10, optB88-vdW and RPBE are single points on those structures. optB88-vdW is close kin to rev-vdW-DF2, so their agreement shows little, and RPBE has no dispersion, so it binds large fragments too weakly. A star marks what is adsorbed. Each fragment is alone in its cell on a clean face, where a film that grows is crowded and rough. Energies are electronic, with no zero-point energy unless they say so. The slab is Mo84, with its lowest 42 atoms held, in a cell of 1.20 nm² by 25 Å, with a dipole correction. Its k-mesh is 2×2 shifted for structures and 3×3 shifted for energies, which are extrapolated from a Gaussian smearing of 0.2 eV. Each energy had a search for lower electronic states. rev-vdW-DF2's also tested for a magnet, and the other methods have spin only where it found one. Wavenumbers are with the slab held still, so by the reduced mass the stretch of a bond to one of its atoms is too low, by up to about half where that atom is much the lighter. Reactants and products are each at their lowest found, and apart, from runs that aren't among those timed here. Free molecules and solids were relaxed in rev-vdW-DF2 too, in cells and meshes of their own, and each method has one cutoff for them and the slab. Atoms count as bonded within 1.22 times the sum of their covalent radii plus 0.1 Å, and hollows of different stacking aren't told apart.", "search": "The learned potential PET-MAD began 18 scans and 40 guesses with the bonds half made, and refined the lowest, which it also tried at 24 other places. Another learned potential climbed from 32 copies of the lowest tops. DFT tried 3 of the lowest paths, and a lower one may exist. Moves between sites and conformers are taken to be faster than the step. One calculator jumped between all these structures, which is the likely cause of any warning on its trajectory's energy.", "known_errors": ["Against 15 barriers of small molecules on Ru, Rh, Ir and NiAl, derived from measurements (three are those of functionals that match molecular beams, one of them RPBE), the mean absolute error was 0.41 eV (46% of the mean size) in rev-vdW-DF2, 0.50 (55%) in r²SCAN+rVV10, 0.35 (39%) in optB88-vdW and 0.16 (18%) in RPBE. On average rev-vdW-DF2 put the 7 from the gas 0.56 eV (77%) too low, the 5 splittings on the surface 0.29 eV (31%) too low and the 3 recombinations 0.28 eV (22%) too high. In rev-vdW-DF2, 29 differences between them of over 0.2 eV (0.87 on average) were 58% off, and 86% had the right sign. So rev-vdW-DF2 missed our pass mark (0.2 eV and 25%, with differences under 50% off and 85% right in sign). RPBE met it. Trends between faces are barely tested. No measured case had a halogen, a precursor or a large ligand, or was on Mo or a silicide.", "A random 162 steps were searched again on PET-MAD alone, about three times as hard and from another seed. In rev-vdW-DF2 its top was over 0.1 eV lower (about 14% of a typical barrier) in 24, and that much higher in 11. Only 10 of the lower ones were converged saddles that lead to the products, and those were at most 0.5 eV lower.", "As a test of the program alone, VASP made r²SCAN+rVV10 single points on the same structures for 1099 steps of smaller fragments without spin. Its barriers differed from our DFT code's by a mean 0.004 eV (0.6% of their mean size), and by at most 0.03."], "outcome": "The top is a saddle that was converged on DFT's forces, with a negative curvature along its mode. DFT relaxations from its two sides gave the structures before and after it. Those could stop at 0.05 eV/Å, so either may be a shelf and no true minimum.", "top_above_the_reactants_eV": {"rev-vdW-DF2": 0.27, "r²SCAN+rVV10": 0.26, "optB88-vdW": 0.3, "RPBE": 0.27, "range": "0.04 eV, 15% of their mean size (0.04 eV without RPBE)"}, "top_above_the_free_molecule_eV": {"rev-vdW-DF2": -2.57, "r²SCAN+rVV10": -2.84, "optB88-vdW": -2.33, "RPBE": -2.02, "range": "0.82 eV, 34% of their mean size (0.51 eV without RPBE)", "signs": "agree"}, "reaction_energy_eV": {"rev-vdW-DF2": -0.24, "r²SCAN+rVV10": -0.31, "optB88-vdW": -0.23, "RPBE": -0.27, "range": "0.08 eV, 30% of their mean size (0.08 eV without RPBE)", "signs": "agree"}, "rates": {"about": "By transition-state theory, at kT/h over the highest in free energy of the top and the two sides, with no tunnelling, diffusion or count of equivalent paths. Where two fragments meet, a constant is per site, and is to be multiplied by both coverages. The adsorbate's atoms vibrate harmonically on a rigid slab, with imaginary modes and those under 50 cm⁻¹ raised to that, which understates the entropy of what is loosely bound.", "°C": [200, 300, 400], "forward": {"rev-vdW-DF2_zero_point_change_to_the_top_eV": -0.07, "rev-vdW-DF2_prefactor_over_the_top_at_300_°C_per_s": "9.3e+12", "log10_rate_constant_per_s": {"rev-vdW-DF2": [10.8, 11.2, 11.5], "r²SCAN+rVV10": [10.8, 11.3, 11.6], "optB88-vdW": [10.4, 10.9, 11.3], "RPBE": [10.8, 11.2, 11.5], "range": [0.4, 0.4, 0.3], "range_without_RPBE": [0.4, 0.4, 0.3]}}, "backward": {"rev-vdW-DF2_zero_point_change_to_the_top_eV": -0.01, "rev-vdW-DF2_prefactor_over_the_top_at_300_°C_per_s": "4.6e+12", "log10_rate_constant_per_s": {"rev-vdW-DF2": [7.3, 8.3, 8.9], "r²SCAN+rVV10": [6.6, 7.7, 8.4], "optB88-vdW": [7.1, 8.1, 8.8], "RPBE": [7.0, 8.0, 8.7], "range": [0.7, 0.6, 0.5], "range_without_RPBE": [0.7, 0.6, 0.5]}}, "from_the_gas": {"about": "Of an ideal gas that is trapped at every collision, and then either leaves or takes this step, on 15 sites a nm².", "collisions_per_site_and_s_at_10_Pa": [22000.0, 20000.0, 18000.0], "log10_chance_per_collision": {"rev-vdW-DF2": [0.0, 0.0, 0.0], "r²SCAN+rVV10": [0.0, 0.0, 0.0], "optB88-vdW": [0.0, 0.0, 0.0], "RPBE": [0.0, 0.0, 0.0], "range": [0.0, 0.0, 0.0], "range_without_RPBE": [0.0, 0.0, 0.0]}}}, "in_rev-vdW-DF2": {"apart": {"BH3*": "B to 4 Mo; H to 1 Mo (×3)", "BH2*": "B to 4 Mo; H to 1 Mo (×2)", "H*": "H to 2 Mo"}, "along_the_path": {"before": {"eV_against_the_top_on_the_structures_mesh": -0.06, "parting_B1–H2_Å": 1.35, "bonded": "B to 4 Mo; H to 1 Mo (×3)"}, "top": {"eV_against_the_top_on_the_structures_mesh": 0.0, "parting_B1–H2_Å": 1.66, "bonded": "B to 4 Mo; H to 2 Mo; H to 1 Mo (×2)"}, "after": {"eV_against_the_top_on_the_structures_mesh": -0.42, "parting_B1–H2_Å": 3.26, "bonded": "B to 4 Mo; H to 3 Mo; H to 1 Mo (×2)"}}, "at_the_top": {"bonds_to_the_slab_Å": {"B1–Mo(s)": [2.33, 2.34, 2.37, 2.38], "H2–Mo(s)": [1.87, 2.03], "H3–Mo(s)": [1.99], "H4–Mo(s)": [2.05]}, "own_bonds_Å": {"B1–H3": 1.28, "B1–H4": 1.27}, "bader_charge_e": -0.92, "bader_charges_e": {"B1": 0.51, "H2": -0.34, "H3": -0.55, "H4": -0.54}, "work_function_eV": {"clean": 4.27, "with_it": 4.25}, "d_band_centre_of_the_bonded_atoms_when_clean_eV": -0.17, "largest_move_of_a_slab_atom_Å": 0.11, "wavenumbers_cm-1": "489i 246 408 443 550 660 854 939 1253 1380 1966 1991", "structure_Å": "B1 0.00 0.00 0.74; H2 -1.34 0.94 1.01; H3 -0.22 -0.94 1.57; H4 0.64 0.86 1.42; Mo(s) 0.78 -0.14 -1.50; Mo(s) -1.86 0.38 -0.70; Mo(s) -0.08 2.23 0.08; Mo(s) -0.86 -2.08 0.07"}}, "notes": ["No barrier was sought between the gas and its adsorbed state."], "run_times": ["a search for a fragment's poses with the learned potential PET-MAD (88 atoms): 84 s on 16 vCPUs (AMD EPYC).", "a search for a step's saddles with the learned potential PET-MAD (88 atoms): 412 s on 16 vCPUs (AMD EPYC).", "rev-vdW-DF2 search for a saddle and its ends in our DFT code, with the learned potential PET-MAD choosing the steps (88 atoms): 757 s on 16 vCPUs (AMD EPYC).", "rev-vdW-DF2 relaxation of a slab in our DFT code (84 atoms): 71 s on 16 vCPUs (Intel Xeon).", "rev-vdW-DF2 single point on a slab in our DFT code, with a search for lower electronic states, 3 runs (84 to 88 atoms): 55 to 929 s each on 16 vCPUs (AMD EPYC, Intel Xeon).", "r²SCAN+rVV10 single point on a slab in our DFT code, with a search for lower electronic states, 2 runs (84 to 88 atoms): 183 to 254 s each on 16 vCPUs (AMD EPYC).", "optB88-vdW single point on a slab in our DFT code, with a search for lower electronic states, 2 runs (84 to 88 atoms): 81 to 221 s each on 16 vCPUs (Intel Xeon).", "RPBE single point on a slab in our DFT code, with a search for lower electronic states, 2 runs (84 to 88 atoms): 64 to 168 s each on 16 vCPUs (Intel Xeon).", "searches for saddles and their ends with a learned potential, and not DFT (88 atoms): 15 s on one shared H100.", "rev-vdW-DF2 force constants of an adsorbate by finite differences in our DFT code (88 atoms): 997 s on 16 vCPUs (Intel Xeon)."]}